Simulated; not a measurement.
{"formula": "C12H8INO2", "space_group": "Fdd2", "property": "band gap under pressure", "method": {"name": "r²SCAN+rVV10, from cells of slightly less and more volume with the shape and atoms relaxed, at 0 K", "program": "dft", "known_error": "In our tests of r²SCAN on nine mostly stiff crystals without moments, the gap's dE/d ln V was on average 1.0 eV from the measured one and its dE/dP 7 meV per GPa, though a soft crystal's error per GPa can be many times that."}, "notes": ["Its molecules, chains or layers are only weakly bound to one another, so the modulus, and any slope per GPa, is rough.", "The slopes leave out spin–orbit coupling, which can change them."], "caution": "The crystal's structure or ground state is in some doubt; see the notes after the results.", "structure": {"cell": {"a": 7.836, "b": 18.549, "c": 14.26}, "sites": [["C", "8a", 0, 0, 0], ["C", "8a", 0, 0, 0.103], ["C", "8a", 0, 0, 0.2974], ["C", "8a", 0, 0, 0.8039], ["C", "16b", 0.0128, 0.0653, 0.25], ["C", "16b", 0.0152, 0.0647, 0.1532], ["C", "16b", 0.0951, 0.0514, 0.8523], ["C", "16b", 0.0942, 0.0512, 0.9496], ["H", "16b", 0.0173, 0.1154, 0.2888], ["H", "16b", 0.0248, 0.1155, 0.1163], ["H", "16b", 0.079, 0.3407, 0.2365], ["H", "16b", 0.0806, 0.3414, 0.0649], ["O", "16b", 0.0125, 0.0581, 0.4399], ["N", "8a", 0, 0, 0.3989], ["I", "8a", 0, 0, 0.6566]], "relaxed_in": "r²SCAN+rVV10", "starting_structure": "a measured one from the Crystallography Open Database"}, "values": {"gap_slope_with_pressure_meV_per_GPa": -154, "gap_slope_with_log_volume_eV": 1.99, "least_direct_gap_slope_with_log_volume_eV": 1.45, "hydrostatic_bulk_modulus_GPa": 12.9}, "ground_state": {"method": "r²SCAN+rVV10", "program": "dft", "energy_above_hull_meV_per_atom": 388, "band_gap_eV": 1.86, "band_gap_with_spin_orbit_eV": 1.83, "magnetic_order": "none"}, "notes_on_the_results": {"notes": ["With 2% less and more volume (steps of 0.02 in ln V), and the shape and atoms relaxed, the pressure changes by +0.28 and −0.24 GPa, which is a bulk modulus of 12.9 GPa. Each 1% of volume changes a by 0.43%, b by 0.47% and c by 0.10%.", "The r²SCAN+rVV10 gap changes by −41 meV when squeezed and by +39 meV when stretched, so dE/d ln V is 1.99 eV and dE/dP is −154.1 meV per GPa.", "The least direct gap changes by −29 meV when squeezed and by +29 meV when stretched, so its dE/d ln V is 1.45 eV and its dE/dP is −112.1 meV per GPa.", "The remaining notes are on the crystal's structure and ground state.", "Its volume ends 7% smaller than in the measured structure from which it began. The calculation leaves out thermal and zero-point expansion.", "In our tests on crystals of molecules, so narrow a gap in r²SCAN+rVV10 was typically 25 to 40% narrower than HSE06's, which may itself be too narrow."]}, "run_times": {"this_property": ["r²SCAN+rVV10 relaxation in a fixed cell, 8 runs (48 atoms, 96 k-points): from 36 s (1 step) to 2.2 min (7 steps) on 16 vCPUs (Intel Xeon), summing to 10 min.", "r²SCAN+rVV10 single point with band energies, 3 runs (48 atoms, 3×3×3 k-mesh): from 13 s (bands at 15 k-points) to 21 s (bands at 38 k-points) on 16 vCPUs (Intel Xeon), summing to 53 s.", "Together these used 3.0 vCPU-hours."]}}